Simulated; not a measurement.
{"formula": "BaSi2O5", "space_group": "C2/c", "property": "refractive index and optical absorption", "method": {"name": "r²SCAN by independent particles, moved to HSE06's gap, without excitons, local fields, phonons or spin–orbit coupling", "program": "dft", "known_error": "In our tests on 54 crystals with direct gaps over 1.2 eV, it missed the refractive index measured below the gap by 3% on average, while Abbe numbers were about a quarter too high, and absorption near the edge was often only half the measured."}, "notes": ["The onsets share the error of HSE06's gap. In our tests on 19 crystals other than halides to which it gave over 6 eV, HSE06 missed the measured gap, mostly an edge of absorption, by 0.65 eV on average, and was usually too narrow.", "The remaining notes are on the crystal's structure and ground state.", "The gap in r²SCAN is typically 20 to 30% too narrow, by our tests."], "values": {"refractive_index_at_long_wavelengths": 1.6, "electronic_permittivity": 2.57, "refractive_index_at_589_nm": 1.61, "refractive_index_at_589_nm_by_polarisation": {"along b": 1.6, "nearly perpendicular to the bc plane": 1.61, "at 3° from c": 1.63}, "birefringence_at_long_wavelengths": 0.022, "birefringence_at_589_nm": 0.022, "abbe_number": 70, "onset_of_direct_absorption_at_1_per_μm_eV": 6.9, "onset_above_band_gap_eV": 0.33, "onset_of_direct_absorption_at_10_per_μm_eV": 8.14, "direct_absorption_at_589_nm_per_μm": 0, "efficiency_of_an_ideal_solar_cell_0.5_μm_thick_by_direct_absorption_percent": 0.0}, "measured": ["Measured on BaSi2O5 (amorphous): refractive index 1.61 (at 589 nm, glass).", "Measured on BaSi2O5 (sanbornite (β, orthorhombic), Pnma): refractive index 1.617 (at 589 nm, single value for biaxial crystal).", "Measured on BaSi2O5 (amorphous): refractive index 1.608 (at 589 nm, glass)."], "structure": {"cell": {"a": 23.229, "b": 4.658, "c": 13.657, "beta": 97.53}, "sites": [["Ba", "4a", 0, 0, 0], ["Ba", "8f", 0.1638, 0.4522, 0.4363], ["Si", "8f", 0.0664, 0.1068, 0.7711], ["Si", "8f", 0.1022, 0.4118, 0.1505], ["Si", "8f", 0.2371, 0.3756, 0.1795], ["O", "4e", 0, 0.7699, 0.25], ["O", "8f", 0.0704, 0.4665, 0.5499], ["O", "8f", 0.0694, 0.1216, 0.1807], ["O", "8f", 0.0864, 0.0065, 0.379], ["O", "8f", 0.1077, 0.3791, 0.7477], ["O", "8f", 0.1687, 0.3228, 0.1354], ["O", "8f", 0.2296, 0.0076, 0.906], ["O", "8f", 0.237, 0.436, 0.7808]], "relaxed_in": "r²SCAN", "starting_structure": "a measured one from the Crystallography Open Database"}, "ground_state": {"method": "r²SCAN", "program": "dft", "energy_above_hull_meV_per_atom": 0, "magnetic_order": "none"}, "notes_on_the_results": {"notes": ["Every transition is moved up by 1.10 eV, which makes the least direct gap 6.57 eV, as in HSE06. That is also its band gap.", "The transition across r²SCAN's least direct gap, at Γ, is weak: its Kane energy 2|p|²/m is 0.34 eV, as a mean over polarisations. The first transition at that point whose mean Kane energy is 1 eV or more lies 1.45 eV higher.", "Direct absorption that is under 1 per μm, but can still matter in a thick piece, begins at the least direct gap of 6.57 eV.", "Some polarisation reaches 1 per μm at 6.74 eV, and at 7.14 eV all of them do, a spread of 0.40 eV. The first polarisation lies perpendicular to the bc plane and the last at 8° from c, 85° apart.", "Up to 14 eV, the mean ε₂, smoothed, has peaks of 2.8 at 9.8 eV and 2.7 at 11.9 eV."]}, "run_times": {"this_property": ["HSE06 single point (48 atoms, 10 k-points): 91 s on 32 vCPUs (AMD EPYC).", "r²SCAN single point with independent-particle optics, 2 runs (48 atoms, 24 k-points): 22 s (1 k-point for the optics, 124 empty bands) and 11 min (182 empty bands) on 16 vCPUs (AMD EPYC).", "Together these used 3.7 vCPU-hours."]}}